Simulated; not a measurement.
{"formula": "ZrTaMo", "space_group": "Imma", "property": "optical response and colour of a metal", "method": {"name": "r²SCAN", "program": "dft", "known_error": "In our tests on 21 metals, its reflectance near 633 nm missed the measured one by 4 percentage points in the median, but by 19 to 28 in copper, TiN and AuAl₂, and in an earlier test by 38 in VN."}, "notes": ["The spectrum is that of independent particles, without local fields or spin–orbit coupling. The free electrons' damping isn't calculated, but taken as 0.1 eV. The transitions between bands are smeared by 0.1 eV, and their lifetimes, which would smooth peaks and dips, are left out.", "A reflectance is a flat surface's at normal incidence, and the colour is that of its mirror reflection in daylight. They and ε are means over polarisations. The film is free-standing and has that mean ε, and the sunlight is AM1.5G. The sphere is far smaller than the wavelength, and a value for a range is a mean over photon energy.", "The lowest plasmon is taken as the first energy at which ε₁ rises through zero with an ε₂ under 2, or under 5 if that zero is sharp. The strongest peak of energy loss can lie far higher. Over 8 eV ε₁ often grazes zero, so the plasmon can be many eV wide, and another zero could have counted. Its energy hasn't been tested against measurement."], "values": {"unscreened_plasma_energy_of_free_electrons_eV": 4.35, "least_unscreened_plasma_energy_over_polarisations_eV": 3.86, "polarisation_of_plasmon_and_onset": "along a", "lowest_plasmon_eV": 19.42, "interband_onset_eV": null, "reflectance_percent": {"450 nm": 61, "550 nm": 62, "633 nm": 61, "650 nm": 61}, "permittivity_at_633_nm": {"ε1": 2.7, "ε2": 36}, "interband_ε2": {"0.5 eV": 71, "0.75 eV": 52, "1 eV": 40, "1.25 eV": 36, "1.5 eV": 32, "2 eV": 35, "3 eV": 19, "5 eV": 11}, "colour_CIELAB": {"L*": 83, "a*": -1, "b*": 1, "C*": 2}, "sunlight_absorbed_by_an_opaque_piece_percent": 37, "daylight_through_a_10_nm_film_percent": 12, "width_of_hyperbolic_range_eV": 0.0, "absorption_of_a_small_sphere_in_water_um2_per_um3": {"400 to 700 nm": 10, "700 to 1350 nm": 3.8}, "mean_interband_ε2_from_800_to_2500_nm": 44}, "structure": {"cell": {"a": 5.313, "b": 5.644, "c": 7.679}, "sites": [["Zr", "4e", 0, 0.25, 0.6237], ["Ta", "4a", 0, 0, 0], ["Mo", "4c", 0.25, 0.25, 0.25]], "relaxed_in": "r²SCAN", "starting_structure": "a calculated one from the Alexandria database"}, "ground_state": {"method": "r²SCAN", "program": "dft", "energy_above_hull_meV_per_atom": 30, "magnetic_order": "none"}, "notes_on_the_results": {"notes": ["The free electrons' plasma energy is 4.35 eV (5.1 along a, 3.9 along b and 4.0 along c). The plasmon is given for light polarised along a, where the crystal conducts best. That polarisation's ε₁ first rises through zero at 1.53 eV, but with an ε₂ of 33 that is too damped to count as a plasmon. The lowest zero that is sharp, or has little loss, is the plasmon at 19.42 eV.", "For light polarised along a, the ε₂ of the transitions between bands is already over 1 at 0.3 eV, the lowest energy that is looked at, so no onset is given. A clear window, in which it stays under 1 just above the plasmon, is looked for only where the plasmon lies under 5 eV.", "The absorption of a small sphere of it in water has no strong, clear peak between 0.5 and 5 eV, but rises to 47 μm² per μm³ by 5 eV. The sphere's plasmon needs ε₁ near −3.5 and a small ε₂.", "From 0.98 eV to 1.52 eV, ε₁ is negative for one polarisation and positive for another, and that is the widest of several such stretches. But to count as hyperbolic it has to be larger in size than ε₂ in both, and no such range is 0.05 eV wide. Within that stretch it comes nearest at 1.15 eV, where ε is −5.8 + 44i along a, 4.7 + 36i along b and 2.4 + 37i along c."]}, "run_times": {"this_property": ["r²SCAN single point with independent-particle optics (6 atoms, 8×8×8 k-mesh, 104 bands, k·p interpolation between the k-points): 55 s on 4 vCPUs (AMD EPYC)."]}}